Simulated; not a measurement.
{"formula": "MnAl2Te4", "space_group": "Pnma", "property": "electric field gradients and quadrupole couplings", "method": {"name": "r²SCAN+rVV10", "program": "dft", "known_error": "In our tests on 74 crystals, none a known magnet or with a U, 83 quadrupole couplings lay typically 10% from the measured ones, but small ones can be far off, and in four salts with nearly degenerate d orbitals Fe's Mössbauer splittings were mostly 1.6 to 3 times too large."}, "notes": ["The gradients are for atoms at rest. Vzz is the tensor's principal value of largest size. A coupling is the size of eQVzz/h, for the isotope's tabulated quadrupole moment Q (Stone, IAEA, INDC(NDS)-0833, 2021). A site's number counts its element's sites in the structure's order.", "Spin–orbit coupling is left out, which can move the gradients at and beside Te. In our tests it moved some heavy elements' by next to nothing, and Bi's in Bi₂Se₃ by over half.", "The gradients are those of the magnetic state, whose order, uneven filling of the orbitals or slight distortion can give a site a gradient or an asymmetry that the structure's symmetry forbids. Where it makes a site's atoms differ, the largest is given. An NQR line leaves out the hyperfine field of that order, which would split it.", "The remaining notes are on the crystal's structure and ground state.", "Without a U, the gap in r²SCAN+rVV10 of a compound with moments on an open d shell can be several times too narrow.", "r²SCAN+rVV10 can choose the wrong magnetic order, or give one to a crystal that really has none."], "caution": "Some of these results are doubtful; see the notes after them.", "structure": {"cell": {"a": 27.659, "b": 4.192, "c": 7.028}, "sites": [["Mn", "4c", 0.1917, 0.25, 0.154], ["Al", "4c", 0.3495, 0.25, 0.044], ["Al", "4c", 0.453, 0.25, 0.4266], ["Te", "4c", 0.0052, 0.25, 0.7533], ["Te", "4c", 0.1062, 0.25, 0.3949], ["Te", "4c", 0.2659, 0.25, 0.8758], ["Te", "4c", 0.3584, 0.25, 0.4191]], "relaxed_in": "r²SCAN+rVV10", "starting_structure": "a guess, made by putting other elements into another crystal's structure, and relaxing or resizing it with learned potentials"}, "values": {"sites": {"Mn": {"Vzz_1e21_V_per_m2": -1.13, "asymmetry": 0.32, "isotope": "55Mn", "quadrupole_coupling_size_MHz": 9.04, "highest_NQR_line_MHz": 2.66}, "Al1": {"Vzz_1e21_V_per_m2": -0.83, "asymmetry": 0.54, "Vzz_axis": "towards a neighbouring Te", "isotope": "27Al", "quadrupole_coupling_size_MHz": 2.96, "highest_NQR_line_MHz": 0.844}, "Al2": {"Vzz_1e21_V_per_m2": -1.21, "asymmetry": 0.22, "Vzz_axis": "at 15° to its shortest bond (to Te)", "isotope": "27Al", "quadrupole_coupling_size_MHz": 4.3, "highest_NQR_line_MHz": 1.28}, "Te1": {"Vzz_1e21_V_per_m2": -15.9, "asymmetry": 0.06}, "Te2": {"Vzz_1e21_V_per_m2": 18.9, "asymmetry": 0.84}, "Te3": {"Vzz_1e21_V_per_m2": 16.3, "asymmetry": 0.93}, "Te4": {"Vzz_1e21_V_per_m2": -33.1, "asymmetry": 0.42}}}, "ground_state": {"method": "r²SCAN+rVV10", "program": "dft", "energy_above_hull_meV_per_atom": 21, "magnetic_order": "antiferromagnetic"}, "notes_on_the_results": {"notes": ["By Löwdin's projections, Al1's p orbital along the axis of Vzz holds 0.64 electrons, and the two across it 0.61 each on average; Al2's p orbital along the axis of Vzz holds 0.62 electrons, and the two across it 0.59 each on average. These counts move charge from anions to cations, so they compare only between sites with like neighbours, and to about 0.03 electron. In our tests an imbalance of under 0.2 electron followed the gradient poorly.", "Where the asymmetry is near 1, Vzz's sign and axis say little.", "The remaining notes are on the crystal's structure and ground state.", "The crystal lies 21 meV per atom above another structure of this formula, one built by analogy with a form of MnIn₂Te₄, in space group I-4.", "Another structure of this formula, one from the Materials Project in space group I-42m, lies 10 meV per atom below the crystal."]}, "run_times": {"this_property": ["r²SCAN+rVV10 single point with electric field gradients (28 atoms, 48 k-points, spin-polarised): 2.6 min on 16 vCPUs (Intel Xeon).", "r²SCAN+rVV10 single point (28 atoms, 48 k-points, spin-polarised): 2.7 min on 16 vCPUs (Intel Xeon).", "Together these used 85 vCPU-minutes."]}}